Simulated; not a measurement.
{"formula": "U2ScB6C3", "space_group": "P6/mmm", "property": "orbital make-up of the electronic states", "method": {"name": "r²SCAN, with Löwdin's projections of the states", "program": "our DFT code", "known_error": "In our tests on 61 crystals, our DFT code and VASP agreed within 0.05 eV on a centre and 1 point on a share nine times in ten, but another choice of orbitals often changes a share by 10 to 60% of itself, and typically moves a centre by 0.1 eV, or by 0.3 for an early metal's d and 0.7 for a metal's p."}, "notes": ["Our DFT code projects the states on free atoms' orbitals, made orthogonal by Löwdin's method, and our own script averages over energy, so counts and shares are approximate.", "A shell's centre is the mean energy of the middle 80% of its filled states, over all its element's atoms, and its marks are the means around their 10% and 90% points. Its count includes its share of the bonds, so a formally empty shell has one too.", "Energies are from the Fermi level, and states are counted down to −12 eV, or −17 for U 6d, Sc 3d, B 2p and C 2p. A shell may have gaps between its marks, so its centre is a mean and needn't be a level. Weight in a distant band can pull a mark far out, and the centre too.", "In reality the 5f states of U are much changed by spin–orbit coupling and by correlation, which are left out, so their figures are only a rough guide.", "Densities of states are of both spins, and are converged to about 5%, except beside narrow peaks and in dips. Those at the Fermi level are averaged over about 0.1 eV, so beside a steep edge they take in its tail.", "The rest of the states lies in shells that aren't named, such as most elements' outer s, or in no orbital, as between the atoms. Most metals' empty p shells aren't projected on, so their neighbours' counts and shares take in part of that weight.", "The d shells of U and Sc are wide enough to take in part of the neighbours' states, so their weight in the filled states and at the Fermi level can be too high.", "The remaining notes are on the crystal's structure and ground state.", "A partly filled 5f shell has several states in r²SCAN, and a calculation can end in one that is up to 0.1 eV per atom above the lowest, with another gap and another ranking of the magnetic orders. In our tests, r²SCAN's volumes for metals with moments on uranium ran from 4% too small to 7% too large. In our tests against measurement, r²SCAN bound uranium's carbides too weakly, by 0.05 to 0.3 eV per atom, and most where they have least carbon.", "DFT can miss strong correlation in the 5f bands of uranium, so the real states at the Fermi level may be quite different.", "r²SCAN can give a metal moments that are too large, or that the real one lacks, and can choose the wrong order."], "caution": "The crystal's structure or ground state is in some doubt; see the notes after the results.", "structure": {"cell": {"a": 6.527, "c": 3.431}, "sites": [["U", "2c", "1/3", "2/3", 0], ["Sc", "1a", 0, 0, 0], ["B", "6k", 0.2721, 0, 0.5], ["C", "3g", 0.5, 0, 0.5]], "relaxed_in": "r²SCAN", "starting_structure": "a calculated one from the Open Quantum Materials Database"}, "values": {"filled_shells": {"U 6d": {"electrons_per_atom": 2.3, "centre_eV": null, "lower_mark_eV": null, "upper_mark_eV": -1.3}, "U 5f": {"electrons_per_atom": 2.9, "centre_eV": -1.21, "lower_mark_eV": -3.7, "upper_mark_eV": -0.3}, "Sc 3d": {"electrons_per_atom": 1.8, "centre_eV": -3.24, "lower_mark_eV": -8.3, "upper_mark_eV": -0.5}, "B 2p": {"electrons_per_atom": 2.4, "centre_eV": -5.11, "lower_mark_eV": -10.4, "upper_mark_eV": -1.7}, "C 2p": {"electrons_per_atom": 3.1, "centre_eV": -5.26, "lower_mark_eV": -9.9, "upper_mark_eV": -2.0}}, "states_at_the_fermi_level_per_eV_per_atom": 0.42, "mean_states_per_eV_per_atom_in_ranges_from_the_fermi_level": {"−1.5 to 0 eV": 0.38, "−0.3 to 0 eV": 0.28, "0 to 0.3 eV": 0.49, "0 to 1.5 eV": 0.88}, "shares_at_the_fermi_level_percent": {"U 5f": 65, "B 2p": 11, "Sc 3d": 10, "C 2p": 7, "U 6d": 5, "the rest": 3}, "states_at_the_fermi_level_per_eV_per_atom_of_its_element": {"U 6d": 0.12, "U 5f": 1.63, "Sc 3d": 0.49, "B 2p": 0.09, "C 2p": 0.12}}, "ground_state": {"method": "r²SCAN", "program": "our DFT code", "energy_above_hull_meV_per_atom": 0, "magnetic_order": "antiferromagnetic"}, "notes_on_the_results": {"notes": ["Part of U 6d lies far down, among the s bands, which pull its lower mark down to −13.0 eV, and can pull its centre too, which comes out at −5.01 eV, so neither is given as a value.", "Within 1.5 eV of the Fermi level the density of states, per eV and atom and averaged over about 0.1 eV, is highest (1.72) at the upper end of that range. Within 1.5 eV of the Fermi level it is lowest (0.19) at −0.30 eV.", "The remaining notes are on the crystal's structure and ground state.", "The ground state's moments on uranium are the spins alone, without the orbital moments that spin–orbit coupling brings. The real moments on uranium, and their order, may be quite different, and in many such metals they vanish."]}, "run_times": {"this_property": ["Our DFT code, r²SCAN single point with density of states (24 atoms, 240 k-points, 1,140-point k-mesh for the density of states, spin-polarised): 61 s on 16 vCPUs (AMD EPYC)."]}}